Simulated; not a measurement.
{"formula": "Mg3ZnO4", "space_group": "Pm-3m", "property": "Seebeck coefficient against doping and temperature", "of": {"carriers": "holes"}, "method": {"name": "Boltzmann equation at a constant relaxation time, on r²SCAN's bands with spin–orbit coupling", "program": "The DFT code and BoltzTraP2 26.3.1"}, "notes": ["BoltzTraP2 interpolated the bands from 174 k-points that symmetry leaves distinct, and misses further points near the edges by about 1 meV.", "Each mass is that of one parabolic band with as many holes and the same conductivity or Seebeck coefficient.", "While one sign of carrier conducts, the coefficient depends on how the relaxation time changes with energy, and not on its length. The second set of values has scattering in proportion to the density of states, which in doped crystals missed measurements by more, nearly always falling short, and sometimes had the wrong sign.", "Doping only moves the Fermi level in the static crystal's bands, which is crude at 10²¹ per cm³. Phonon drag and polarons are left out, and whether the crystal can be so doped or so heated isn't calculated.", "The remaining notes are on the crystal's structure and ground state.", "The gap in r²SCAN is typically 20 to 30% too narrow, by our tests."], "caution": "Some of these results are doubtful; see the notes after them.", "values": {"net_doping_per_cm3": [1e+18, 1e+19, 1e+20, 1e+21], "seebeck_coefficient_microvolt_per_K": {"300 K": [691, 492, 294, 100], "600 K": [747, 549, 350, 153], "900 K": [780, 581, 383, 185]}, "seebeck_coefficient_with_scattering_by_density_of_states_microvolt_per_K": {"300 K": [688, 490, 292, 100], "600 K": [746, 547, 349, 152], "900 K": [778, 580, 381, 183]}, "conductivity_over_relaxation_time_1e18_per_ohm_m_s": {"300 K": [0.031, 0.31, 3.1, 30], "600 K": [0.029, 0.29, 2.9, 28], "900 K": [0.028, 0.28, 2.8, 27]}, "fermi_level_below_the_valence_band_top_eV": {"300 K": [-0.16, -0.1, -0.03, 0.06], "600 K": [-0.35, -0.23, -0.11, 0.04], "900 K": [-0.56, -0.38, -0.19, 0.01]}, "conductivity_mass_in_electron_masses": {"300 K": [0.92, 0.92, 0.92, 0.95], "600 K": [0.96, 0.96, 0.96, 0.99], "900 K": [1.0, 1.0, 1.0, 1.0]}, "seebeck_mass_in_electron_masses": {"300 K": [4.6, 4.6, 4.5, 3.6], "600 K": [3.6, 3.6, 3.5, 3.1], "900 K": [3.1, 3.1, 3.0, 2.8]}, "highest_power_factor_over_relaxation_time_1e10_W_per_m_K2_s": {"300 K": 37, "600 K": 67, "900 K": 93}, "doping_at_that_power_factor_per_cm3": {"300 K": 4e+20, "600 K": 8e+20, "900 K": 1e+21}, "seebeck_coefficient_at_that_power_factor_microvolt_per_K": {"300 K": 172, "600 K": 172, "900 K": 185}, "gap_of_these_bands_eV": 3.05}, "structure": {"cell": {"a": 4.223}, "sites": [["Mg", "3c", 0, 0.5, 0.5], ["Zn", "1a", 0, 0, 0], ["O", "1b", 0.5, 0.5, 0.5], ["O", "3d", 0.5, 0, 0]], "relaxed_in": "r²SCAN", "starting_structure": "a calculated one from the Materials Project"}, "ground_state": {"method": "r²SCAN", "program": "dft", "energy_above_hull_meV_per_atom": 22, "magnetic_order": "none"}, "notes_on_the_results": {"notes": ["The bands have a gap of 3.05 eV, against a gap of 3.05 eV without spin–orbit coupling.", "Within 0.3 eV of their top, the valence bands have maxima at M (one valley) and at R (one valley). Valleys with a barrier of under 15 meV between them count as one.", "The highest power factor is sought among the dopings of 10¹⁷ to 10²¹ per cm³ that give the coefficient the carriers' own sign, and leave the Fermi level within 0.5 eV of the gap. At 900 K it is still rising at one of those limits."], "on_the_method": {"known_error": "In our only tests with gaps over 1 eV in r²SCAN, on three oxides and TiCoSb, whose gaps reach 2.2 eV, it fell short of all 14 measured coefficients, typically by a third."}}, "run_times": {"this_property": ["r²SCAN+SOC single point with band energies (8 atoms, 128 k-points, bands at 28 k-points): 13 s on 4 vCPUs (AMD EPYC).", "r²SCAN+SOC single point with band energies, 2 runs (8 atoms, 128 k-points): 5 s (bands at 98 k-points) and 6 s (bands at 88 k-points) on 16 vCPUs (AMD EPYC).", "BoltzTraP2, band interpolation and Boltzmann transport (8 atoms, 3 bands, 174 irreducible k-points): 6 s on 4 vCPUs (Intel Xeon).", "BoltzTraP2, band interpolation and search for valleys (8 atoms, 3 bands, 174 irreducible k-points): 3 s on 4 vCPUs (Intel Xeon).", "Together these used 4.4 vCPU-minutes."]}}